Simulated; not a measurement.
{"formula": "Ag3MnBr2F6", "space_group": "C2/m", "property": "magnetic ordering temperature, exchange couplings and magnons", "method": {"name": "r²SCAN linear response, with a classical Monte Carlo", "program": "The DFT code and UppASD 6.0.2"}, "notes": ["These values belong to the calculated collinear order, which may well not be the real one, and another order would have others.", "The spins are turned slightly, with all the electrons free to relax, and the energy is mapped on E = −Σ J e·e over pairs of unit vectors, so a positive J favours parallel spins.", "The response leaves out the U with which the crystal was relaxed.", "The Curie–Weiss temperature is much rougher than an ordering temperature, and can have the wrong sign where couplings compete.", "A coupling's neighbours are the number of such pairs that an atom of its first site has, on average.", "An element's sites are numbered as they come in the structure.", "The remaining notes are on the crystal's structure and ground state.", "r²SCAN+U can choose the wrong magnetic order, or give one to a crystal that really has none."], "caution": "Some of these results are doubtful; see the notes after them.", "structure": {"cell": {"a": 12.908, "b": 6.331, "c": 4.901, "beta": 91.59}, "sites": [["Ag", "2a", 0, 0, 0], ["Ag", "4f", 0.25, 0.25, 0.5], ["Mn", "2d", 0, 0.5, 0.5], ["Br", "4i", 0.1936, 0, 0.8842], ["F", "4i", 0.383, 0, 0.2886], ["F", "8j", 0.0588, 0.2932, 0.2951]], "relaxed_in": "r²SCAN+U (U = 1.7 eV on Mn)", "starting_structure": "a calculated one from the Alexandria database"}, "values": {"curie_temperature_K": 27, "mean_field_temperature_K": 31, "curie_weiss_temperature_K": 31, "model_keeps_the_order": true, "magnon_bandwidth_meV": 10, "mean_spins_with_what_they_induce_μB": {"Mn": 2.23}, "chief_couplings": [{"pair": "Mn–Mn", "distance_Å": 4.9, "neighbours": 2, "J_meV": 0.07}, {"pair": "Mn–Mn", "distance_Å": 6.33, "neighbours": 2, "J_meV": 0.43}, {"pair": "Mn–Mn", "distance_Å": 7.19, "neighbours": 4, "J_meV": 0.83}, {"pair": "Mn–Mn", "distance_Å": 8.01, "neighbours": 4, "J_meV": 0.14}, {"pair": "Mn–Mn", "distance_Å": 8.8, "neighbours": 4, "J_meV": 0.43}, {"pair": "Mn–Mn", "distance_Å": 13.93, "neighbours": 2, "J_meV": 0.28}]}, "ground_state": {"method": "r²SCAN+U", "program": "dft", "energy_above_hull_meV_per_atom": 9, "magnetic_order": "ferromagnetic", "kind_of_order_is_decided_in_this_method": false}, "notes_on_the_results": {"notes": ["An oxide or a halide without a gap is often a false metal, whose couplings can be far from the real crystal's.", "In this calculation it is a metal. The moments on Ag1 (0.23 μB) and Br (0.13 μB) count as induced, and not as spins. Induced moments are by Hirshfeld's partitioning.", "All of one atom's couplings add up to: Mn +8.13 meV. The model fades them out between 12 and 24 Å, and each sum is of the faded ones, though the chief couplings are given whole.", "In the model this order is stable against every small turn, so no spiral, canting or other order lies lower.", "The magnons are from linear spin-wave theory without anisotropy, and the stiffness D of ħω = Dq² is 72 meV Å², the geometric mean of three principal values that run from 21 to 190. That is an exchange stiffness A of 0.32 pJ/m. But the long waves depend too much on distant couplings for that to be given as a value. The higher magnons would be broadened by the electrons' spin flips.", "The response is on a k-mesh of 512 points, with a smearing of 0.1 eV.", "A metal's distant couplings converge slowly. In our test on 142 metals of up to 16 atoms, by the force theorem, a k-mesh 1.5 times as fine, with the couplings faded out by 36 Å, changed the mean-field temperature by a median 1%. It changed those stiffnesses and magnon speeds that we would give as values by a median 3%, and one in ten by over 14%, and it reversed the order's stability against small turns in 9 of the metals.", "The remaining notes are on the crystal's structure and ground state.", "The magnetic order is undecided, since the lowest states are too close to rank with confidence.", "The ground state's Fermi level lies about 0.5 eV below a gap of about 1.4 eV, with 1 hole between them for every 12 atoms.", "The crystal comes out as a metal with its U, which suits insulators: a U favours moments, and an order of charges or orbitals that would open a gap can be missed."]}, "run_times": {"this_property": ["r²SCAN single point (12 atoms, 90 k-points, spin-polarised, light settings): 64 s on 4 vCPUs (Intel Xeon).", "r²SCAN single point with exchange couplings (12 atoms, 512 k-points, spin-polarised): 13 min on 16 vCPUs (Intel Xeon).", "UppASD, classical Heisenberg Monte Carlo temperature scan with the model's ground state and spin waves (1 spin and 146 couplings per cell, supercells of some thousands of spins): 2.3 min on 2 vCPUs (AMD EPYC).", "Together these used 3.7 vCPU-hours."]}}